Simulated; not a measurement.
{"formula": "Pd5InSn", "space_group": "P4/mmm", "property": "relaxed structure and formation energy", "method": {"name": "r²SCAN", "program": "dft", "known_error": "On alloys and other crystals with few anions or none in our tests, it missed measured formation enthalpies by 0.05 eV per atom and volumes by 1.5% on average. Its competing phases and elements may have used any of our builds. Put on one zero, their energies agreed within 0.13 meV per atom in nine of ten, but about one magnetic run in fifty ended in another state."}, "notes": ["A learned potential took the relaxation's first steps, and DFT finished it. No distortion of lower symmetry was looked for, except any that an order of spins or orbitals brings, so the crystal may be unstable against one.", "The values with spin–orbit coupling rest on a further run, with no atom moved. All the others leave it out.", "The hull is built from a list of measured and predicted phases of these elements, in the same method. Most of those were relaxed by a learned potential and then loosely by DFT, which in a few left the potential's cell as it was.", "In our tests the cohesive energies of 22 transition metals missed by 0.4 eV per atom on average, and a compound carries its elements' errors in proportion.", "The states at the Fermi level are averaged over about 0.1 eV.", "A label such as Pd1 counts that element's sites, in the structure's order.", "The formation energy is relative to fcc Pd (ferromagnetic in r²SCAN, unlike the real metal; the moments lower that metal by about 10 meV per Pd atom), tetragonal In and grey Sn.", "Our list of phases has no other structure of this formula, so none was compared.", "r²SCAN puts grey tin, the reference for Sn, about 0.1 eV per atom too far below white tin, the metal (against the real difference in Mehl et al., arXiv:2010.07168). So a metal's formation energy can be about 0.1 eV too high for each Sn atom, as our fit to measured intermetallics also finds, with a wide scatter. That changes its energy above the hull only where elemental Sn is a competing phase."], "structure": {"cell": {"a": 4.065, "c": 7.327}, "sites": [["Pd", "1a", 0, 0, 0], ["Pd", "4i", 0, 0.5, 0.2664], ["In", "1c", 0.5, 0.5, 0], ["Sn", "1b", 0, 0, 0.5]], "relaxed_in": "r²SCAN", "before_relaxation": {"source": "a calculated one from the Alexandria database", "space_group": "P4/mmm", "cell": {"a": 4.115, "c": 7.367}, "sites": [["Pd", "1a", 0, 0, 0], ["Pd", "4i", 0, 0.5, 0.2669], ["In", "1c", 0.5, 0.5, 0], ["Sn", "1b", 0, 0, 0.5]]}}, "values": {"formation_energy_eV_per_atom": -0.486, "energy_above_hull_meV_per_atom": 43, "cohesive_energy_eV_per_atom": 4.22, "band_gap_eV": 0.0, "states_at_fermi_level_per_eV_per_atom": 0.26, "unenhanced_sommerfeld_coefficient_mJ_per_K2_per_mol_of_atoms": 0.61, "density_g_per_cm3": 10.5, "volume_Å3_per_atom": 17.3, "magnetic_order": "none", "formation_energy_with_spin_orbit_eV_per_atom": -0.481, "band_gap_with_spin_orbit_eV": 0.0, "states_at_fermi_level_with_spin_orbit_per_eV_per_atom": 0.26, "dimensions_of_bonding": 3, "is_polar": false, "nearest_neighbours_Å": {"Pd–Sn": 2.66, "Pd–In": 2.82, "Pd–Pd": 2.82}, "neighbours": {"Pd1": "8 Pd at 2.82 Å and 4 In at 2.87 Å [cuboctahedron]", "Pd2": "2 Sn at 2.66 Å, 7 Pd (2 at 2.82, 4 at 2.87 and 1 at 3.42 Å) and 2 In at 2.82 Å", "In": "12 Pd (8 at 2.82 and 4 at 2.87 Å) [cuboctahedron]", "Sn": "8 Pd at 2.66 Å [cube]"}, "lowest_mixture_of_other_formulas": [{"formula": "Pd3Sn", "space_group": "Pm-3m", "share_of_atoms": 0.571, "formation_energy_eV_per_atom": -0.5, "structure_is_from": "the Materials Project"}, {"formula": "Pd2In", "space_group": "Pnma", "share_of_atoms": 0.429, "formation_energy_eV_per_atom": -0.566, "structure_is_from": "the Materials Project"}], "energy_above_that_mixture_meV_per_atom": 43}, "notes_on_the_results": {"notes": ["No lower state came from starting with parallel spins."]}, "run_times": {"relaxation_and_ground_state": ["The learned potential PET-MAD, first guess at the structure, which DFT may not use (7 atoms): 10 s on 4 vCPUs (AMD EPYC).", "r²SCAN single point, 5 runs (7 atoms): from 12 s (72 k-points, spin-polarised) to 21 s (720 k-points) on 4 vCPUs (Intel Xeon), summing to 80 s.", "r²SCAN relaxation (7 atoms, 300 k-points, 5 steps): 28 s on 4 vCPUs (Intel Xeon).", "r²SCAN relaxation (7 atoms, 720 k-points, 5 steps): 11 s on 16 vCPUs (Intel Xeon).", "r²SCAN single point with band energies (7 atoms, 384 k-points, bands at 186 k-points): 33 s on 4 vCPUs (Intel Xeon).", "r²SCAN single point with density of states (7 atoms, 144 k-points, 1,152-point k-mesh for the density of states): 21 s on 4 vCPUs (Intel Xeon).", "r²SCAN+SOC single point with density of states (7 atoms, 144 k-points, 1,152-point k-mesh for the density of states): 15 s on 16 vCPUs (Intel Xeon).", "Together these used 18 vCPU-minutes."]}}